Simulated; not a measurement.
{"formula": "PrBO3", "space_group": "Pnma", "property": "point defect", "of": {"defect": "Ge on B's site"}, "method": {"name": "r²SCAN supercell at one k-point, searched from several starting structures in PBEsol, relaxed in VASP, given its energies by single points in our DFT code, corrected for its size, and set against HSE06's band edges", "program": "VASP 6.6.1 for the supercells' structures, with our DFT code for their energies, our DFT code for the band edges and the permittivity, and pydefect 0.10.1 for the correction", "known_error": "Twenty donors' levels were 0.15 eV from measured ones on average, but the seven deeper than 0.1 eV were 0.4 off and the worst 1.4; formation energies were 0.5 eV off for Schottky and Frenkel pairs, nearly all in halides, and a like calculation of neutral oxygen vacancies was 0.8 eV off. All those tests but the oxygen vacancies' had VASP's energies for the supercells, and not our DFT code's. The cells weren't relaxed again in our DFT code, which would usually change the energies only slightly. A capture's relaxation and emission peak are more sensitive to that."}, "notes": ["Charges from +1 to −3 were calculated, in a supercell of 80 atoms whose images lie 10.1 Å apart. There, at one mean-value k-point, away from Γ, VASP relaxed 21 defect structures with PBEsol, and then, with r²SCAN, the best at each charge that the defect held. A relaxation stops, often at its first step in the second functional, once it is predicted to gain under 4 meV more in the first or 8 meV in the second, and that gain is counted. One that runs out of steps may have up to 50 meV left. The size correction (after Kumagai and Oba) uses a static permittivity of 11.2 to 14.6 by axis.", "Aligned by the mean electrostatic potential, HSE06's valence-band top lies 0.80 eV below r²SCAN's, and its conduction-band bottom 0.31 eV above r²SCAN's, whose gap is 5.24 eV with the supercell's settings. The 4f electrons of Pr are held in the core, so any band edge, level or trapping that they would bring is left out. Unless it is said below, a deep level stays put while those edges move, so its depth changes by that edge's shift.", "The competing phases have Pr only as trivalent, so a real phase with another valence could raise the defect's least cost.", "The remaining notes are on the crystal's structure and ground state.", "Pr is calculated as trivalent, with its 4f electrons held in the core, so their moment and levels are left out. Its PAW file is pslibrary's, regenerated with an added f projector that was set by agreement with VASP.", "Pr's filled 4f level can really lie above the anions' bands, and narrow the gap greatly.", "The gap in r²SCAN is usually too narrow, unless a real 4f level lies inside it."], "caution": "Some of these results are doubtful; see the notes after them.", "structure": {"cell": {"a": 5.799, "b": 5.074, "c": 8.178}, "sites": [["Pr", "4c", 0.2428, 0.25, 0.0846], ["B", "4c", 0.0837, 0.25, 0.7384], ["O", "4c", 0.0992, 0.25, 0.5717], ["O", "8d", 0.0878, 0.0167, 0.8234]], "relaxed_in": "r²SCAN", "starting_structure": "a calculated one from the Materials Project"}, "values": {"host_band_gap_eV": 6.34, "stable_charges": [1, -1], "further_charges_may_be_stable": true, "transition_levels": [{"charges": "+1/-1", "above_valence_band_eV": 3.48, "below_conduction_band_eV": 2.86}], "formation_energy_with_fermi_level_at_valence_band_top_eV": {"+1": -0.7, "0": 2.83, "-1": 6.26}, "formation_energy_with_fermi_level_in_mid_gap_eV": 2.47, "growth_for_these_energies": {"favours_the_defect": "most", "chemical_potentials_from_elements_at_0_K_eV": {"Ge": 0.0, "B": -2.73}, "in_equilibrium_with": ["elemental Ge", "solid Pr₂GeO₅ (structure by analogy)", "solid Pr₂Ge₂O₇ (structure by analogy)"]}, "capture_of_a_carrier": {"charge_before": -1, "captures": "hole", "zero_phonon_line_eV": 3.43, "relaxation_energy_eV": 1.24, "mean_phonon_energy_meV": 73, "huang_rhys_factor": null, "classical_barrier_to_nonradiative_capture_eV": null, "emission_peak_if_radiative_eV": 2.19, "emission_width_at_300_K_eV": 0.75}}, "ground_state": {"method": "r²SCAN", "program": "our DFT code", "energy_above_hull_meV_per_atom": 0, "magnetic_order_without_4f_moments": "none"}, "notes_on_the_results": {"notes": ["The formation energies and levels are from single points in our DFT code with r²SCAN, at the same k-point, on the structures that VASP relaxed: the perfect cell's and the defect's at charges of +1, 0, −1, −2 and −3. The elements' energies are our DFT code's too, as the chemical potentials are. The structures, the spins, the orbitals that decide which states count and the relaxation that follows a capture are VASP's. So are r²SCAN's own gap and band edges above, and the energy by which the perfect crystal traps a carrier, which therefore compares only roughly with the energies here. Our DFT code holds the 4f electrons of Pr in the core too, with an f projector that was set by agreement with VASP.", "The level (+1/−1) takes more than one electron at once, but there the charge 0 lies 0.05 eV higher, so near that a negative U isn't shown.", "At a charge of +1, it has 4 O at 1.73 to 1.88 Å, where B had 3 O at 1.37 Å, and lies 0.4 Å off the site, and one O atom has moved 0.9 Å towards the defect's site. At a charge of −1, it has 3 O at 1.81 Å, where B had 3 O at 1.37 Å, and lies 0.5 Å off the site. At a charge of −3, it has 2 O at 1.86 Å, where B had 3 O at 1.37 Å (of which 1 O is now 2.57 Å away), and lies 0.4 Å off the site, and one O atom has moved 1.4 Å away from the defect's site.", "At a charge of −1 the defect can capture a hole from the valence-band top, which frees 3.43 eV. The atoms then move, by 2.4 amu^½ Å in mass-weighted distance, and give 1.24 eV to phonons, so the emission peaks at 2.19 eV. Of that relaxation, 0.38 eV is the correction for the cell's size, mostly for the ions' polarisation beyond it. The motion and its forces are only those within the cell. By the forces that set off that motion, the phonons' mean energy is 73 meV. That makes the band 0.71 eV wide at half its height in the cold, and 0.75 eV at 300 K. The classical barrier to capture and the Huang–Rhys factor are too sensitive to the small forces that were left on the initial structure to be given. Any error in HSE06's gap passes into these energies. This capture is at the level (0/−1), 3.43 eV above the valence-band top and 2.91 eV below the conduction-band bottom. That isn't among the levels above, since the state at a charge of 0 misses being stable by 0.05 eV where it comes nearest. In that state, with one unpaired electron and 53% of the atoms' spin on one Ge and one O, it has 3 O at 1.77 Å, where B had 3 O at 1.37 Å, and lies 0.5 Å off the site. Stiff modes rule the phonons' mean energy, so a Huang–Rhys factor made from it would be a lower bound. The hole is taken from its band's edge, though by this method it first traps itself in this crystal, by 0.58 eV, which would lower the zero-phonon line by as much. In our tests in GaN, this method's emission peaks were 0.15 to 0.9 eV too low.", "At a charge of −3, but for the move of the conduction-band bottom to HSE06's, electrons are bound hardly more deeply than in the perfect crystal, if at all, and may lie on the host. So that charge isn't counted. Whether a charge more negative than −1 is stable isn't known, since that turns on an energy that this method can't give.", "These numbers aren't settled, and are only for information. With the Fermi level at the valence-band top, the formation energy came out at 12.20 eV at a charge of −2 and 17.95 eV at −3. Counted from the valence-band top, the runs put the level (−1/−3) at 5.84 eV.", "O₂ is taken as no richer than at 1000 K and 1 bar, and all else is at 0 K. With the Fermi level less than 0.70 eV above the valence-band top, or less than 0.08 eV below the conduction-band bottom, its energy is below zero, so it would form until it had pushed the Fermi level back. The supercell's shape and volume were held, and the strain around this Ge reaches its images, so the formation energies may be too high or too low.", "Only the nearest neighbours are listed, so longer bonds may be left out. HSE06 often makes so wide a gap too narrow, by a few tenths of an eV or, in the widest, by over 2 eV, so levels may lie further from one edge or both than is given, and one just inside the true gap may be missed. The edges' error also passes into the formation energies of charged states, and of those with a shallow or localised carrier.", "The remaining notes are on the crystal's structure and ground state.", "Only estimates put some other structures of this formula higher, so one may still be lower. They rest on stored DFT results in VASP's r²SCAN, shifted by a fit to the scale of our DFT code's r²SCAN. Only the shift depends on structures that a learned potential relaxed."]}, "run_times": {"this_property": ["Our DFT code, r²SCAN single point (20 atoms, 36 k-points): 9 s on 4 vCPUs (AMD EPYC).", "Our DFT code, HSE06 single point with band energies (20 atoms, 24 k-points, bands at 1 k-point): 40 s on 16 vCPUs (AMD EPYC).", "Our DFT code, r²SCAN single point with band energies (20 atoms, 90 k-points, bands at 4 k-points): 12 s on 4 vCPUs (AMD EPYC).", "Our DFT code, r²SCAN DFPT Γ-point phonons, permittivity and Born charges with their ground state (20 atoms, 36 k-points, 144-point k-mesh for the field's response in a reduced basis): 3.3 min on 16 vCPUs (AMD EPYC).", "pydefect, finite-size charge corrections, 25 runs: 2 to 3 s each on 4 vCPUs, summing to 60 s.", "Our DFT code, r²SCAN single point, 6 runs (80 atoms, 1 k-point): from 16 s (charged cell) to 28 s (spin-polarised, charged cell) on 16 vCPUs (Intel Xeon), summing to 2.0 min.", "Its runs, timed or not, include those on the perfect crystal, and any on an element, but not those behind its hull of competing phases."]}}